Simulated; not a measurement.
{"material": "amorphous Al₁O₁.₂₉N₀.₁₄ on GaSb", "family": "amorphous insulators on silicon, germanium and other cubic channels", "design": {"channel": "GaSb", "host": "Al", "guest": null, "share": 0.3, "nitrogen": 0.1}, "what": "one periodic stack of amorphous Al₁O₁.₂₉N₀.₁₄ and GaSb(001), with two interfaces", "formula": "Al78Ga48N12O111Sb40", "method": "A stack is periodic, with two abrupt interfaces on GaSb(001), and has no native oxide, interlayer, hydrogen or fixed charge. Both of the channel's faces end in Ga. The insulator has just enough extra anions to take the electrons of the faces' cut bonds. The insulator was melted and quenched between the faces by the learned potential PET-MAD, with every mass set to 25 u, under restraints that keep the channel whole, its back bonds free of anions, the anions apart and the film unpolarised. Then r²SCAN relaxed it for up to about eight steps at one k-point, with the channel's inner planes held, and lined up the two sides by the potentials at their atoms. The insulator's edges are medians over 6 cells of the glass alone, which PET-MAD quenched and r²SCAN relaxed. They are from PBE0 with 1/ε∞ of exact exchange, in one snapshot of PET-MAD's zero-point and 300 K vibrations. The channel's edges are HSE06's at r²SCAN's lattice, with the valence edge raised as spin–orbit coupling raises r²SCAN's. The code is our DFT code, but for the channel's lattice and spin–orbit shift and the glass's ε∞, which are VASP's.", "check_against_measurements": {"summary": "This method failed its check, against internal photoemission from one group on 12 channels and photoemission from seven groups on silicon. Between channels, a change in the insulator's conduction edge over the channel's valence edge was 0.68 eV off (root mean square), where 0.5 was allowed and predicting no change gives 0.70. A change of insulator was 0.69 eV off for electrons, against 0.64, and 0.87 for holes, against 0.92. Without silica, both were about twice as far off as predicting no change. Against internal photoemission, the conduction edges of insulators other than silica lay 0.5 eV too low on silicon, on average, and 0.5 eV too high on germanium. Barriers for holes were 0.7 eV too high on average, and Al₂O₃'s and HfO₂'s on silicon 0.9 to 2.3 eV too high. Nine of the alloy channels weren't compared, SiGe among them. The channel's gap, which the barrier for electrons subtracts, is unchecked, as are the density, the permittivity and the bonds.", "properties": {}}, "caveats": ["The potential feels no long-range field, and it sets where the ions near the interface end up, and so the interface's dipole. Melting eight pairs again in r²SCAN moved their mean barriers by up to 0.7 eV, and the standard errors leave that out.", "A stack has a gap if r²SCAN gives it over 0.3 eV at its one k-point. The others are averaged in, and the mean is unsound if they are the majority.", "By our own rule, a cell is partly crystallised if its cations' strongest Bragg peak is over half a perfect crystal's. Glassy ones have 0.15 to 0.4 of it, and some lie between.", "The hybrid's gaps of these glasses can miss those of real films by about 2 eV either way. Silica's is 9.9 eV against a measured 8.9 (Afanas'ev and Stesmans, 2000)."], "against_photoemission": "This very pair wasn't compared. In the check's Al₂O₃ on GaSb, the insulator's conduction edge over the channel's valence edge is within 0.1 eV of one group's measured value, and the barrier for holes is 1.14 eV above what follows from that group's gap of the insulator. Nitrogen moves the valence edge, and this design may miss by another amount.", "this_stack": {"electron_barrier_ev": 2.738, "hole_barrier_ev": 3.226, "r2scan_gap_at_one_k_point_ev": 0.949}, "mean_of_all_stacks": {"electron_barrier_ev": 2.209, "hole_barrier_ev": 3.754, "percent_with_a_gap": 100.0}, "partly_crystallised": false, "strongest_bragg_peak_of_the_cations": 0.162, "mean_atom_of_the_channel_faces": {"bonds_to_insulator_anions": 1.875, "bonds_to_insulator_cations": 0.25, "bonds_along_the_face": 0.0, "share_with_under_four_bonds": 0.25}, "largest_force_left_ev_angstrom": 0.082, "quench_ps": 13.8, "structure_from_learned_potential": {"lattice_angstrom": [[12.272, 0.0, 0.0], [0.0, 12.272, 0.0], [0.0, 0.0, 33.536]], "sites_fractional": [["Ga", 0.0102, 0.968, 0.4758], ["Ga", 0.2832, 0.2813, 0.4599], ["Ga", 0.9934, 0.5038, 0.4525], ["Ga", 0.2861, 0.7683, 0.4496], ["Ga", 0.4753, 0.9828, 0.4735], ["Ga", 0.7236, 0.215, 0.4419], ["Ga", 0.465, 0.4627, 0.4431], ["Ga", 0.782, 0.8133, 0.4617], ["Sb", 0.1287, 0.3751, 0.4138], ["Sb", 0.3789, 0.123, 0.4157], ["Sb", 0.1289, 0.8796, 0.4151], ["Sb", 0.3859, 0.6277, 0.4037], ["Sb", 0.6297, 0.3763, 0.4062], ["Sb", 0.8922, 0.1113, 0.4147], ["Sb", 0.625, 0.8933, 0.415], ["Sb", 0.869, 0.6419, 0.4143], ["Ga", 0.9997, 0.2492, 0.3673], ["Ga", 0.254, 0.0065, 0.3677], ["Ga", 0.0015, 0.7518, 0.3672], ["Ga", 0.2472, 0.4992, 0.3649], ["Ga", 0.4957, 0.2429, 0.3656], ["Ga", 0.754, 0.0037, 0.3666], ["Ga", 0.5172, 0.7625, 0.3652], ["Ga", 0.7595, 0.5097, 0.3651], ["Sb", 0.125, 0.125, 0.3202], ["Sb", 0.375, 0.375, 0.3202], ["Sb", 0.125, 0.625, 0.3202], ["Sb", 0.375, 0.875, 0.3202], ["Sb", 0.625, 0.125, 0.3202], ["Sb", 0.875, 0.375, 0.3202], ["Sb", 0.625, 0.625, 0.3202], ["Sb", 0.875, 0.875, 0.3202], ["Ga", 0.0, 0.0, 0.2744], ["Ga", 0.25, 0.25, 0.2744], ["Ga", 0.0, 0.5, 0.2744], ["Ga", 0.25, 0.75, 0.2744], ["Ga", 0.5, 0.0, 0.2744], ["Ga", 0.75, 0.25, 0.2744], ["Ga", 0.5, 0.5, 0.2744], ["Ga", 0.75, 0.75, 0.2744], ["Sb", 0.125, 0.375, 0.2287], ["Sb", 0.375, 0.125, 0.2287], ["Sb", 0.125, 0.875, 0.2287], ["Sb", 0.375, 0.625, 0.2287], ["Sb", 0.625, 0.375, 0.2287], ["Sb", 0.875, 0.125, 0.2287], ["Sb", 0.625, 0.875, 0.2287], ["Sb", 0.875, 0.625, 0.2287], ["Ga", 0.0, 0.25, 0.183], ["Ga", 0.25, 0.0, 0.183], ["Ga", 0.0, 0.75, 0.183], ["Ga", 0.25, 0.5, 0.183], ["Ga", 0.5, 0.25, 0.183], ["Ga", 0.75, 0.0, 0.183], ["Ga", 0.5, 0.75, 0.183], ["Ga", 0.75, 0.5, 0.183], ["Sb", 0.125, 0.125, 0.1372], ["Sb", 0.375, 0.375, 0.1372], ["Sb", 0.125, 0.625, 0.1372], ["Sb", 0.375, 0.875, 0.1372], ["Sb", 0.625, 0.125, 0.1372], ["Sb", 0.875, 0.375, 0.1372], ["Sb", 0.625, 0.625, 0.1372], ["Sb", 0.875, 0.875, 0.1372], ["Ga", 0.9995, 0.998, 0.092], ["Ga", 0.2434, 0.2573, 0.0921], ["Ga", 0.9999, 0.4996, 0.0901], ["Ga", 0.2419, 0.7562, 0.092], ["Ga", 0.4978, 0.0065, 0.0908], ["Ga", 0.7461, 0.2507, 0.0897], ["Ga", 0.4929, 0.5126, 0.0912], ["Ga", 0.7482, 0.7483, 0.0902], ["Sb", 0.1294, 0.3794, 0.0417], ["Sb", 0.3742, 0.1474, 0.0454], ["Sb", 0.1456, 0.9021, 0.0485], ["Sb", 0.3706, 0.6441, 0.0439], ["Sb", 0.613, 0.3843, 0.0465], ["Sb", 0.8741, 0.1184, 0.0441], ["Sb", 0.6152, 0.8753, 0.0451], ["Sb", 0.8864, 0.6334, 0.0429], ["Ga", 0.037, 0.2118, 0.0032], ["Ga", 0.2729, 0.062, 0.9848], ["Ga", 0.014, 0.7868, 0.0061], ["Ga", 0.2513, 0.5191, 0.9968], ["Ga", 0.4609, 0.3015, 0.9982], ["Ga", 0.776, 0.9556, 0.0026], ["Ga", 0.4464, 0.8122, 0.9971], ["Ga", 0.777, 0.4718, 0.0102], ["N", 0.0048, 0.7441, 0.8169], ["O", 0.5261, 0.9821, 0.7302], ["Al", 0.5427, 0.953, 0.7828], ["O", 0.3784, 0.8619, 0.4803], ["Al", 0.6026, 0.9007, 0.9278], ["O", 0.0438, 0.6418, 0.7357], ["O", 0.074, 0.2557, 0.8047], ["O", 0.2942, 0.7448, 0.5711], ["O", 0.9076, 0.3293, 0.7488], ["O", 0.1244, 0.0949, 0.9757], ["O", 0.5101, 0.6922, 0.5231], ["O", 0.6184, 0.0631, 0.8079], ["O", 0.3301, 0.9767, 0.8802], ["Al", 0.8217, 0.0986, 0.6033], ["N", 0.6541, 0.193, 0.7156], ["O", 0.0991, 0.7076, 0.885], ["O", 0.0939, 0.2959, 0.7186], ["O", 0.3281, 0.5659, 0.9101], ["Al", 0.081, 0.1731, 0.5227], ["Al", 0.5671, 0.7588, 0.8449], ["O", 0.7214, 0.9731, 0.9494], ["Al", 0.9739, 0.6234, 0.7849], ["O", 0.1644, 0.4842, 0.6772], ["Al", 0.0539, 0.4753, 0.633], ["Al", 0.1539, 0.9857, 0.5702], ["O", 0.9237, 0.4627, 0.6701], ["O", 0.2245, 0.8655, 0.8229], ["O", 0.3797, 0.4463, 0.6378], ["N", 0.8765, 0.9726, 0.6207], ["N", 0.5356, 0.4227, 0.5647], ["O", 0.2743, 0.2348, 0.8575], ["O", 0.1984, 0.4376, 0.5206], ["Al", 0.3796, 0.9023, 0.9259], ["Al", 0.6442, 0.3344, 0.724], ["N", 0.3984, 0.3724, 0.4778], ["O", 0.2867, 0.6348, 0.7235], ["O", 0.5216, 0.2472, 0.9538], ["O", 0.5036, 0.0031, 0.9284], ["Al", 0.3369, 0.5776, 0.8548], ["O", 0.6387, 0.8344, 0.8834], ["O", 0.7139, 0.1334, 0.6358], ["O", 0.1888, 0.4399, 0.605], ["Al", 0.5234, 0.5827, 0.5596], ["Al", 0.5735, 0.1369, 0.6269], ["O", 0.1176, 0.6337, 0.5471], ["Al", 0.8694, 0.3047, 0.9374], ["Al", 0.7686, 0.854, 0.8565], ["O", 0.6549, 0.4916, 0.844], ["Al", 0.0164, 0.946, 0.6343], ["O", 0.5061, 0.3743, 0.725], ["O", 0.9895, 0.2325, 0.9498], ["Al", 0.3943, 0.7487, 0.61], ["O", 0.0858, 0.0604, 0.6069], ["Al", 0.338, 0.1599, 0.5364], ["Al", 0.8793, 0.3503, 0.5875], ["Al", 0.6335, 0.8933, 0.7091], ["Al", 0.9887, 0.5627, 0.5477], ["O", 0.1231, 0.6233, 0.6254], ["O", 0.1848, 0.0762, 0.7373], ["Al", 0.766, 0.5868, 0.8334], ["O", 0.4123, 0.8881, 0.6221], ["O", 0.5153, 0.263, 0.6331], ["Al", 0.9417, 0.8698, 0.9348], ["Al", 0.4299, 0.6796, 0.9172], ["Al", 0.5323, 0.116, 0.7105], ["O", 0.4844, 0.8619, 0.8208], ["O", 0.7038, 0.6093, 0.6519], ["Al", 0.0495, 0.0184, 0.7333], ["O", 0.2817, 0.683, 0.4957], ["O", 0.7534, 0.9831, 0.6983], ["Al", 0.9754, 0.7687, 0.7181], ["O", 0.9464, 0.1944, 0.5082], ["Al", 0.5995, 0.8161, 0.533], ["O", 0.4129, 0.166, 0.7312], ["Al", 0.9587, 0.3189, 0.6954], ["N", 0.3491, 0.2936, 0.5632], ["Al", 0.6131, 0.0827, 0.5321], ["O", 0.3018, 0.9798, 0.6821], ["O", 0.8664, 0.7524, 0.7537], ["O", 0.8655, 0.3707, 0.8244], ["Al", 0.8133, 0.8969, 0.6601], ["O", 0.2774, 0.2487, 0.7754], ["O", 0.2319, 0.6416, 0.8255], ["O", 0.3261, 0.1311, 0.9366], ["O", 0.6075, 0.9521, 0.5078], ["Al", 0.3485, 0.9236, 0.83], ["Al", 0.6459, 0.7234, 0.6251], ["O", 0.0248, 0.8821, 0.7477], ["O", 0.3128, 0.3583, 0.7079], ["Al", 0.1305, 0.259, 0.8553], ["O", 0.9362, 0.8193, 0.672], ["Al", 0.2086, 0.3561, 0.5634], ["O", 0.0693, 0.0041, 0.6803], ["O", 0.8364, 0.3704, 0.9805], ["O", 0.9411, 0.0142, 0.925], ["O", 0.4705, 0.8029, 0.6922], ["Al", 0.8113, 0.2054, 0.5245], ["O", 0.1724, 0.6173, 0.9687], ["O", 0.0524, 0.3261, 0.6467], ["Al", 0.1794, 0.5082, 0.8131], ["Al", 0.4265, 0.9318, 0.6728], ["O", 0.3021, 0.7732, 0.917], ["Al", 0.1542, 0.3155, 0.7651], ["Al", 0.1492, 0.7223, 0.588], ["O", 0.5278, 0.5543, 0.9308], ["O", 0.2227, 0.193, 0.5022], ["O", 0.4643, 0.8644, 0.5511], ["O", 0.6454, 0.8571, 0.7604], ["Al", 0.0494, 0.1125, 0.9302], ["Al", 0.9344, 0.8519, 0.7883], ["Al", 0.7252, 0.7411, 0.7706], ["Al", 0.445, 0.3507, 0.6033], ["Al", 0.7639, 0.1318, 0.6877], ["O", 0.1152, 0.2453, 0.5674], ["N", 0.4738, 0.6506, 0.862], ["O", 0.965, 0.4966, 0.503], ["O", 0.4884, 0.5684, 0.6926], ["O", 0.1279, 0.1313, 0.8873], ["Al", 0.2537, 0.5411, 0.6357], ["O", 0.4648, 0.1636, 0.8734], ["N", 0.8275, 0.9195, 0.8117], ["O", 0.6906, 0.1799, 0.4934], ["Al", 0.8026, 0.2737, 0.8606], ["O", 0.3628, 0.4132, 0.9746], ["Al", 0.0687, 0.2029, 0.617], ["O", 0.7151, 0.7535, 0.5053], ["Al", 0.2809, 0.1143, 0.8866], ["O", 0.3289, 0.6666, 0.6459], ["N", 0.2983, 0.4476, 0.8335], ["O", 0.7881, 0.3387, 0.5447], ["N", 0.4837, 0.2973, 0.8044], ["Al", 0.9415, 0.2143, 0.7846], ["O", 0.9574, 0.0985, 0.757], ["Al", 0.1876, 0.326, 0.6795], ["Al", 0.7863, 0.4852, 0.6558], ["Al", 0.7672, 0.048, 0.8215], ["Al", 0.6844, 0.4284, 0.5668], ["O", 0.9176, 0.2137, 0.5976], ["O", 0.8816, 0.208, 0.6814], ["O", 0.8846, 0.8595, 0.9838], ["O", 0.6632, 0.2648, 0.8463], ["Al", 0.6315, 0.576, 0.6992], ["O", 0.1975, 0.1938, 0.6548], ["O", 0.6848, 0.7802, 0.5781], ["Al", 0.3801, 0.3318, 0.8446], ["O", 0.896, 0.6616, 0.5592], ["O", 0.0357, 0.522, 0.8181], ["Al", 0.4034, 0.2999, 0.7527], ["Al", 0.6129, 0.3709, 0.8151], ["O", 0.4593, 0.1038, 0.5121], ["O", 0.3335, 0.924, 0.9764], ["O", 0.8485, 0.1688, 0.824], ["Al", 0.8295, 0.4169, 0.7771], ["Al", 0.3816, 0.7654, 0.5239], ["Al", 0.4147, 0.46, 0.929], ["O", 0.7992, 0.1964, 0.9112], ["Al", 0.9617, 0.7038, 0.8678], ["O", 0.5145, 0.0487, 0.6626], ["O", 0.8809, 0.8071, 0.8922], ["Al", 0.4235, 0.4356, 0.6882], ["O", 0.7644, 0.4125, 0.6119], ["Al", 0.4721, 0.1427, 0.9251], ["Al", 0.5509, 0.5266, 0.8787], ["O", 0.8944, 0.8858, 0.4847], ["O", 0.1674, 0.4619, 0.7628], ["O", 0.8406, 0.5575, 0.7868], ["Al", 0.9553, 0.4461, 0.8585], ["O", 0.3727, 0.5403, 0.5478], ["O", 0.6648, 0.6479, 0.7395], ["O", 0.538, 0.0694, 0.5811], ["N", 0.4965, 0.7975, 0.9439], ["Al", 0.7649, 0.6857, 0.5484], ["Al", 0.5499, 0.1765, 0.832], ["O", 0.4668, 0.4033, 0.8832], ["O", 0.9752, 0.4585, 0.5864], ["O", 0.8588, 0.3798, 0.8942], ["O", 0.7469, 0.0067, 0.8724], ["O", 0.8816, 0.5826, 0.8667], ["O", 0.063, 0.8049, 0.9513], ["O", 0.6795, 0.5696, 0.5552], ["O", 0.6989, 0.4442, 0.6954], ["O", 0.5172, 0.6721, 0.6051], ["Al", 0.3933, 0.6806, 0.6946], ["Al", 0.412, 0.4028, 0.5309], ["Al", 0.168, 0.5618, 0.7239], ["Al", 0.2001, 0.0704, 0.6822], ["Al", 0.1723, 0.7163, 0.9314], ["Al", 0.4263, 0.9745, 0.5802], ["O", 0.383, 0.0255, 0.7944], ["O", 0.6913, 0.3844, 0.7717], ["O", 0.1108, 0.862, 0.596], ["O", 0.0675, 0.3701, 0.8747], ["O", 0.6806, 0.8248, 0.6621], ["Al", 0.7999, 0.0562, 0.9156], ["O", 0.749, 0.1074, 0.5565], ["Al", 0.3079, 0.1085, 0.7613], ["O", 0.2962, 0.0346, 0.5647], ["Al", 0.2397, 0.5725, 0.5271], ["Al", 0.1496, 0.7544, 0.835], ["N", 0.7076, 0.7207, 0.8259], ["O", 0.0878, 0.0231, 0.5231]]}, "structure_after_r2scan": {"lattice_angstrom": [[12.272, 0.0, 0.0], [0.0, 12.272, 0.0], [0.0, 0.0, 33.536]], "sites_fractional": [["Ga", 0.0035, 0.9586, 0.4751], ["Ga", 0.2747, 0.2755, 0.461], ["Ga", 0.9886, 0.4969, 0.4523], ["Ga", 0.2821, 0.756, 0.4486], ["Ga", 0.4717, 0.9696, 0.4733], ["Ga", 0.7214, 0.2047, 0.4427], ["Ga", 0.4632, 0.4527, 0.444], ["Ga", 0.7781, 0.8004, 0.4616], ["Sb", 0.127, 0.3723, 0.4138], ["Sb", 0.3752, 0.1185, 0.417], ["Sb", 0.1285, 0.8746, 0.4159], ["Sb", 0.3876, 0.6204, 0.4038], ["Sb", 0.6306, 0.3703, 0.4077], ["Sb", 0.893, 0.1063, 0.4147], ["Sb", 0.6244, 0.8887, 0.4156], ["Sb", 0.8686, 0.6382, 0.4141], ["Ga", 0.9978, 0.2473, 0.3671], ["Ga", 0.252, 0.0043, 0.3679], ["Ga", 0.0014, 0.7509, 0.3673], ["Ga", 0.2459, 0.4974, 0.3648], ["Ga", 0.4929, 0.2396, 0.3663], ["Ga", 0.752, 0.0014, 0.3665], ["Ga", 0.5154, 0.76, 0.3653], ["Ga", 0.7566, 0.5067, 0.3654], ["Sb", 0.125, 0.125, 0.3202], ["Sb", 0.375, 0.375, 0.3202], ["Sb", 0.125, 0.625, 0.3202], ["Sb", 0.375, 0.875, 0.3202], ["Sb", 0.625, 0.125, 0.3202], ["Sb", 0.875, 0.375, 0.3202], ["Sb", 0.625, 0.625, 0.3202], ["Sb", 0.875, 0.875, 0.3202], ["Ga", 0.0, 0.0, 0.2744], ["Ga", 0.25, 0.25, 0.2744], ["Ga", 0.0, 0.5, 0.2744], ["Ga", 0.25, 0.75, 0.2744], ["Ga", 0.5, 0.0, 0.2744], ["Ga", 0.75, 0.25, 0.2744], ["Ga", 0.5, 0.5, 0.2744], ["Ga", 0.75, 0.75, 0.2744], ["Sb", 0.125, 0.375, 0.2287], ["Sb", 0.375, 0.125, 0.2287], ["Sb", 0.125, 0.875, 0.2287], ["Sb", 0.375, 0.625, 0.2287], ["Sb", 0.625, 0.375, 0.2287], ["Sb", 0.875, 0.125, 0.2287], ["Sb", 0.625, 0.875, 0.2287], ["Sb", 0.875, 0.625, 0.2287], ["Ga", 0.0, 0.25, 0.183], ["Ga", 0.25, 0.0, 0.183], ["Ga", 0.0, 0.75, 0.183], ["Ga", 0.25, 0.5, 0.183], ["Ga", 0.5, 0.25, 0.183], ["Ga", 0.75, 0.0, 0.183], ["Ga", 0.5, 0.75, 0.183], ["Ga", 0.75, 0.5, 0.183], ["Sb", 0.125, 0.125, 0.1372], ["Sb", 0.375, 0.375, 0.1372], ["Sb", 0.125, 0.625, 0.1372], ["Sb", 0.375, 0.875, 0.1372], ["Sb", 0.625, 0.125, 0.1372], ["Sb", 0.875, 0.375, 0.1372], ["Sb", 0.625, 0.625, 0.1372], ["Sb", 0.875, 0.875, 0.1372], ["Ga", 0.9994, 0.9974, 0.0921], ["Ga", 0.245, 0.2553, 0.092], ["Ga", 0.0012, 0.4968, 0.0903], ["Ga", 0.2436, 0.7542, 0.0921], ["Ga", 0.4981, 0.0067, 0.0906], ["Ga", 0.7465, 0.249, 0.0894], ["Ga", 0.4948, 0.5112, 0.0911], ["Ga", 0.7493, 0.7451, 0.0904], ["Sb", 0.1249, 0.3707, 0.0418], ["Sb", 0.3731, 0.1425, 0.0453], ["Sb", 0.1445, 0.899, 0.0483], ["Sb", 0.3679, 0.6368, 0.0439], ["Sb", 0.6119, 0.3806, 0.0458], ["Sb", 0.8711, 0.1126, 0.0433], ["Sb", 0.6116, 0.8687, 0.0457], ["Sb", 0.8863, 0.628, 0.0428], ["Ga", 0.0347, 0.2023, 0.0027], ["Ga", 0.2713, 0.0516, 0.9857], ["Ga", 0.0125, 0.7804, 0.0072], ["Ga", 0.2469, 0.5073, 0.9981], ["Ga", 0.4608, 0.295, 0.998], ["Ga", 0.7734, 0.9465, 0.0034], ["Ga", 0.4448, 0.8022, 0.9977], ["Ga", 0.7801, 0.4638, 0.0108], ["N", 0.9968, 0.7335, 0.8184], ["O", 0.5214, 0.968, 0.7355], ["Al", 0.5609, 0.9312, 0.7841], ["O", 0.3744, 0.848, 0.4798], ["Al", 0.5999, 0.8878, 0.9288], ["O", 0.0372, 0.6305, 0.736], ["O", 0.0674, 0.2463, 0.8055], ["O", 0.2865, 0.729, 0.57], ["O", 0.8998, 0.316, 0.7497], ["O", 0.1233, 0.0865, 0.9762], ["O", 0.5047, 0.6761, 0.5223], ["O", 0.6157, 0.0492, 0.8102], ["O", 0.328, 0.9616, 0.8827], ["Al", 0.8126, 0.0848, 0.6042], ["N", 0.6431, 0.1775, 0.7166], ["O", 0.0929, 0.6959, 0.8863], ["O", 0.0849, 0.2843, 0.7186], ["O", 0.3183, 0.5554, 0.9087], ["Al", 0.0745, 0.1594, 0.5227], ["Al", 0.5611, 0.7478, 0.8452], ["O", 0.7204, 0.9587, 0.9502], ["Al", 0.9646, 0.614, 0.7853], ["O", 0.1567, 0.4716, 0.6769], ["Al", 0.0469, 0.4605, 0.6326], ["Al", 0.1464, 0.9713, 0.5702], ["O", 0.9148, 0.4476, 0.6704], ["O", 0.2196, 0.8529, 0.825], ["O", 0.3728, 0.4325, 0.6377], ["N", 0.8672, 0.9591, 0.6216], ["N", 0.5285, 0.407, 0.5652], ["O", 0.2713, 0.2317, 0.8592], ["O", 0.1941, 0.4226, 0.52], ["Al", 0.3765, 0.8905, 0.9274], ["Al", 0.6349, 0.3192, 0.7249], ["N", 0.3962, 0.3598, 0.4778], ["O", 0.2779, 0.6258, 0.7227], ["O", 0.522, 0.2352, 0.9549], ["O", 0.503, 0.9911, 0.9315], ["Al", 0.3299, 0.5701, 0.8537], ["O", 0.6329, 0.8242, 0.8834], ["O", 0.704, 0.1197, 0.6365], ["O", 0.1818, 0.4249, 0.6049], ["Al", 0.5172, 0.5665, 0.5588], ["Al", 0.5633, 0.1187, 0.6288], ["O", 0.1109, 0.6186, 0.5461], ["Al", 0.8675, 0.2936, 0.9381], ["Al", 0.7637, 0.8422, 0.8576], ["O", 0.6466, 0.4778, 0.845], ["Al", 0.0072, 0.9339, 0.634], ["O", 0.497, 0.3604, 0.7253], ["O", 0.9884, 0.2211, 0.9494], ["Al", 0.3873, 0.7322, 0.6084], ["O", 0.0784, 0.0465, 0.6068], ["Al", 0.3309, 0.1458, 0.5359], ["Al", 0.8718, 0.3355, 0.5873], ["Al", 0.6179, 0.8754, 0.7075], ["Al", 0.9819, 0.5474, 0.5472], ["O", 0.1161, 0.6091, 0.6245], ["O", 0.1765, 0.0629, 0.7369], ["Al", 0.7588, 0.5726, 0.8351], ["O", 0.4049, 0.8712, 0.6208], ["O", 0.502, 0.2435, 0.6336], ["Al", 0.9389, 0.8591, 0.9358], ["Al", 0.4231, 0.6685, 0.9177], ["Al", 0.5217, 0.0981, 0.7139], ["O", 0.4809, 0.855, 0.82], ["O", 0.6949, 0.5921, 0.6516], ["Al", 0.0405, 0.0058, 0.7337], ["O", 0.2757, 0.6687, 0.4945], ["O", 0.7394, 0.968, 0.6976], ["Al", 0.9675, 0.7554, 0.7189], ["O", 0.9391, 0.1781, 0.5084], ["Al", 0.5938, 0.8001, 0.5323], ["O", 0.401, 0.1499, 0.7332], ["Al", 0.9497, 0.3044, 0.6957], ["N", 0.3419, 0.2789, 0.5629], ["Al", 0.6061, 0.0669, 0.5331], ["O", 0.288, 0.9621, 0.6788], ["O", 0.8629, 0.7333, 0.7559], ["O", 0.8569, 0.3592, 0.8252], ["Al", 0.8032, 0.8821, 0.6604], ["O", 0.2669, 0.243, 0.7756], ["O", 0.2225, 0.6328, 0.8255], ["O", 0.3247, 0.1194, 0.9376], ["O", 0.602, 0.9369, 0.5086], ["Al", 0.3417, 0.9156, 0.8314], ["Al", 0.6391, 0.7064, 0.6243], ["O", 0.0151, 0.8697, 0.7482], ["O", 0.3042, 0.3444, 0.7075], ["Al", 0.127, 0.2477, 0.8563], ["O", 0.9243, 0.8039, 0.6732], ["Al", 0.2017, 0.3419, 0.5631], ["O", 0.0589, 0.9913, 0.6805], ["O", 0.8399, 0.361, 0.9817], ["O", 0.9407, 0.0031, 0.9257], ["O", 0.465, 0.7932, 0.6927], ["Al", 0.8039, 0.189, 0.5247], ["O", 0.1682, 0.6041, 0.9697], ["O", 0.0442, 0.3123, 0.6468], ["Al", 0.1721, 0.5004, 0.8122], ["Al", 0.4132, 0.916, 0.6706], ["O", 0.2973, 0.7613, 0.9197], ["Al", 0.1438, 0.3076, 0.7651], ["Al", 0.1413, 0.7078, 0.5871], ["O", 0.5167, 0.5433, 0.9307], ["O", 0.2155, 0.1802, 0.502], ["O", 0.4577, 0.8474, 0.5505], ["O", 0.6445, 0.8336, 0.758], ["Al", 0.0506, 0.1015, 0.9299], ["Al", 0.9261, 0.8401, 0.7894], ["Al", 0.7208, 0.7179, 0.7706], ["Al", 0.437, 0.3345, 0.6035], ["Al", 0.7531, 0.1167, 0.6885], ["O", 0.1075, 0.2318, 0.5675], ["N", 0.467, 0.6412, 0.8623], ["O", 0.9573, 0.482, 0.5024], ["O", 0.4795, 0.555, 0.693], ["O", 0.1295, 0.1196, 0.8871], ["Al", 0.2465, 0.5274, 0.6352], ["O", 0.4557, 0.1441, 0.8753], ["N", 0.8167, 0.9063, 0.8118], ["O", 0.6843, 0.1633, 0.4931], ["Al", 0.7956, 0.2618, 0.8621], ["O", 0.3578, 0.4028, 0.9747], ["Al", 0.0609, 0.1892, 0.6169], ["O", 0.7094, 0.738, 0.5045], ["Al", 0.2909, 0.1061, 0.8852], ["O", 0.3228, 0.6532, 0.6455], ["N", 0.295, 0.4423, 0.8302], ["O", 0.781, 0.323, 0.5445], ["N", 0.477, 0.2824, 0.805], ["Al", 0.9354, 0.2028, 0.7861], ["O", 0.9519, 0.0862, 0.759], ["Al", 0.179, 0.3125, 0.6794], ["Al", 0.7777, 0.4686, 0.6559], ["Al", 0.7646, 0.0368, 0.8237], ["Al", 0.6771, 0.4125, 0.5664], ["O", 0.9093, 0.1993, 0.5982], ["O", 0.8715, 0.193, 0.6828], ["O", 0.8837, 0.8522, 0.9853], ["O", 0.6554, 0.2497, 0.8477], ["Al", 0.623, 0.5587, 0.6988], ["O", 0.1884, 0.1799, 0.6551], ["O", 0.6782, 0.7628, 0.5775], ["Al", 0.3723, 0.3266, 0.843], ["O", 0.8901, 0.6472, 0.5589], ["O", 0.0281, 0.5114, 0.8184], ["Al", 0.3946, 0.2865, 0.753], ["Al", 0.6064, 0.3554, 0.8161], ["O", 0.4535, 0.0881, 0.513], ["O", 0.3336, 0.9133, 0.9783], ["O", 0.8451, 0.1573, 0.8262], ["Al", 0.8213, 0.4043, 0.7777], ["Al", 0.376, 0.7495, 0.5227], ["Al", 0.403, 0.4498, 0.9282], ["O", 0.7953, 0.1847, 0.9129], ["Al", 0.9553, 0.6909, 0.8692], ["O", 0.5075, 0.0285, 0.6656], ["O", 0.8755, 0.795, 0.8938], ["Al", 0.4149, 0.4212, 0.6881], ["O", 0.7571, 0.3974, 0.6115], ["Al", 0.4708, 0.1294, 0.9272], ["Al", 0.5418, 0.5151, 0.879], ["O", 0.888, 0.8766, 0.4845], ["O", 0.1571, 0.4527, 0.7621], ["O", 0.8321, 0.5447, 0.7882], ["Al", 0.9495, 0.4336, 0.8588], ["O", 0.3665, 0.5262, 0.5472], ["O", 0.661, 0.6243, 0.7399], ["O", 0.5308, 0.0513, 0.5825], ["N", 0.4935, 0.7851, 0.9444], ["Al", 0.7588, 0.6696, 0.5475], ["Al", 0.5394, 0.1609, 0.8332], ["O", 0.4573, 0.3924, 0.883], ["O", 0.968, 0.4437, 0.586], ["O", 0.8532, 0.3679, 0.895], ["O", 0.747, 0.9941, 0.8742], ["O", 0.875, 0.5698, 0.8681], ["O", 0.06, 0.7938, 0.9527], ["O", 0.6735, 0.553, 0.554], ["O", 0.6886, 0.4263, 0.6946], ["O", 0.5103, 0.6559, 0.6044], ["Al", 0.3863, 0.6686, 0.6944], ["Al", 0.4057, 0.3885, 0.531], ["Al", 0.1598, 0.5513, 0.7232], ["Al", 0.1905, 0.0565, 0.6822], ["Al", 0.1674, 0.7031, 0.9323], ["Al", 0.4187, 0.9582, 0.5789], ["O", 0.3523, 0.0336, 0.8034], ["O", 0.6834, 0.3697, 0.7723], ["O", 0.1029, 0.8475, 0.5955], ["O", 0.0628, 0.3593, 0.8752], ["O", 0.6712, 0.8071, 0.6613], ["Al", 0.7987, 0.0446, 0.9172], ["O", 0.7404, 0.0935, 0.5573], ["Al", 0.2925, 0.1014, 0.7644], ["O", 0.2889, 0.0199, 0.5642], ["Al", 0.234, 0.5585, 0.5262], ["Al", 0.1413, 0.7446, 0.8361], ["N", 0.701, 0.7067, 0.8264], ["O", 0.0823, 0.0097, 0.5231]]}, "definitions": "The barrier for holes is the channel's valence edge less the insulator's, and that for electrons is the insulator's conduction edge less the channel's. By our own rule, the glass's valence edge passes over one filled level for every 20 anions, which in oxides usually puts it 0.2 to 0.7 eV under the highest, and with nitrogen can put it further. Its conduction edge passes over up to as many empty levels that are spread over fewer than ten atoms.", "run_times": ["r²SCAN and HSE06 on the channel's crystal in our DFT code (8 atoms): 64 s on 16 vCPUs (AMD EPYC).", "melt, quench and vibrations of the glass with PET-MAD, 6 runs (124 atoms): 1,336 to 3,092 s each on 4 vCPUs (AMD EPYC, Intel Xeon).", "r²SCAN relaxation of the glass in our DFT code, 6 runs (124 atoms): 96 to 401 s each on 16 vCPUs (AMD EPYC, Intel Xeon).", "levels of the glass in our DFT code, once with HSE06 and twice with dielectric-dependent PBE0, 6 runs (124 atoms): 102 to 258 s each on 16 vCPUs (AMD EPYC, Intel Xeon).", "melt and quench of the insulator on the channel with PET-MAD, 10 runs (289 atoms): 699 to 4,412 s each on 16 vCPUs (AMD EPYC, Intel Xeon).", "r²SCAN relaxation of the stack in our DFT code, 10 runs (289 atoms): 236 to 620 s each on 16 vCPUs (AMD EPYC, Intel Xeon)."]}